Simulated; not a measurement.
{"formula": "Am(CO3)F", "space_group": "P-62m", "property": "refractive index and optical absorption", "method": {"name": "r²SCAN by independent particles, moved to HSE06's gap, without excitons, local fields, phonons or spin–orbit coupling", "program": "dft", "known_error": "We have no test on magnets, and in our tests on 54 other crystals with direct gaps over 1.2 eV, it missed the refractive index measured below the gap by 3% on average."}, "notes": ["Spin–orbit coupling, which is left out, splits a partly filled f shell, and may change the gap and this spectrum markedly.", "The onsets share the error of HSE06's gap. We have no test on such magnets, and in our tests on four magnetic dioxides of actinides HSE06 missed the measured gap by 0.3 eV on average.", "The remaining notes are on the crystal's structure and ground state.", "Nearly all the compounds of Am from which the hull is built are copies of like elements' compounds, so a missing competing phase is likelier than usual.", "A partly filled 5f shell has several states in r²SCAN, and a calculation can end in one that is up to 0.1 eV per atom above the lowest, with another gap and another ranking of the magnetic orders. In our tests against measurement, r²SCAN bound trivalent americium too weakly, by about 0.8 eV for each Am atom, and tetravalent by 0.4. So it can make americium divalent where it really isn't.", "The ground state's moments on americium are the spins alone, without the orbital moments that spin–orbit coupling brings. In trivalent americium, the usual kind, the orbital moment cancels the spin, so americium may really have no moment.", "r²SCAN puts the filled 5f levels of americium too high and the empty ones too low, so the real gap may be much wider than r²SCAN's, as it was by 1.5 to 2 eV in our tests of three dioxides.", "r²SCAN can choose the wrong magnetic order, or give one to a crystal that really has none."], "caution": "The crystal's structure or ground state is in some doubt; see the notes after the results.", "structure": {"cell": {"a": 7.119, "c": 4.849}, "sites": [["Am", "3f", 0.3245, 0, 0], ["C", "3g", 0.6061, 0, 0.5], ["O", "3g", 0.4251, 0, 0.5], ["O", "6i", 0.6916, 0, 0.2682], ["F", "1a", 0, 0, 0], ["F", "2c", "1/3", "2/3", 0]], "relaxed_in": "r²SCAN", "starting_structure": "a guess, made by putting other elements into another crystal's structure, with its cell estimated from like compounds, by learned potentials and a fit to DFT's volumes"}, "values": {"refractive_index_at_long_wavelengths": 1.79, "electronic_permittivity": 3.2, "refractive_index_at_589_nm": 1.83, "refractive_index_at_589_nm_by_polarisation": {"across c": 1.75, "along c": 1.97}, "birefringence_at_long_wavelengths": 0.172, "birefringence_at_589_nm": 0.223, "abbe_number": 22, "onset_of_direct_absorption_at_1_per_μm_eV": 3.37, "onset_above_band_gap_eV": 0.0, "onset_of_direct_absorption_at_10_per_μm_eV": 3.37, "direct_absorption_at_589_nm_per_μm": 0, "efficiency_of_an_ideal_solar_cell_0.5_μm_thick_by_direct_absorption_percent": 1.9}, "ground_state": {"method": "r²SCAN", "program": "dft", "energy_above_hull_meV_per_atom": 0, "magnetic_order": "ferrimagnetic", "kind_of_order_is_decided_in_this_method": false}, "notes_on_the_results": {"notes": ["Every transition is moved up by 2.98 eV, which makes the least direct gap 3.37 eV, as in HSE06. That is also its band gap.", "The transition across r²SCAN's least direct gap, at M, is weak: its Kane energy 2|p|²/m is 0.02 eV, as a mean over polarisations (0.00 across c and 0.05 along c). No transition at that point up to 3.0 eV higher has a mean Kane energy of 1 eV. But absorption is strong just above that gap, so the transition across the least direct gap doesn't describe the edge.", "Some polarisation reaches 1 per μm at 3.37 eV, and at 3.62 eV all of them do, a spread of 0.25 eV. By axis, it is first reached at 3.58 eV across c and 3.37 eV along c.", "Up to 10 eV, the mean ε₂, smoothed by 0.1 eV, has 5 peaks, of which the lowest in energy and the most prominent are 1.5 at 3.6 eV, 0.43 at 5.2 eV, 0.55 at 6.7 eV and 1.4 at 8.1 eV.", "The shift exceeds the gap that it corrects, so the strength of the absorption near the edge is uncertain. Where that absorption is strong, the index is uncertain too, even at long wavelengths. In a magnet one shift for all transitions is crude, and those within an ion's own shell, which colour many such crystals, are missing. Its magnetic order, with its orbitals, has less symmetry than the given structure, and so adds to any difference between polarisations. Domains, or warmth, would average that part out. Local fields, which are strong in a molecule or a molecular ion, would lower the index most along its bonds, and can halve the birefringence, though they hardly changed a carbonate's. With Am, spin–orbit coupling could lower the edge by anything from almost nothing to about 1.2 eV, and no value from this spectrum is corrected for that. If p, d or f levels of Am form a band edge, spin–orbit coupling mixes them, which can brighten a weak or forbidden transition, though not one that parity forbids, and can shrink the spread between polarisations. r²SCAN misplaces the f levels of Am, so the transitions from or to them are unreliable.", "The remaining notes are on the crystal's structure and ground state.", "The magnetic order is undecided, since the lowest states are too close to rank with confidence.", "The gap depends on the order: in r²SCAN and on the same k-points, another state, with a net moment of 6.0 μB per formula unit, has a gap that is 0.20 eV narrower.", "In its magnetic order, a distortion shifts atoms by up to 0.02 Å, which is averaged out in the structure that is given."]}, "run_times": {"this_property": ["HSE06 single point with band energies, 2 runs (18 atoms, 45 k-points, bands at 10 k-points, spin-polarised): 7.3 to 8.5 min each on 16 vCPUs (Intel Xeon).", "PBEsol+U single point, 3 runs (18 atoms, 12 k-points, spin-polarised): 14 to 35 s each on 4 vCPUs (Intel Xeon), summing to 73 s.", "PBEsol+U search for the lowest filling of the orbitals (18 atoms, 12 k-points, spin-polarised, light settings): 2.7 min on 4 vCPUs (Intel Xeon).", "r²SCAN single point with independent-particle optics, 2 runs (18 atoms, 288 k-points, spin-polarised): 2.4 min (1 k-point for the optics, 57 empty bands) and 23 min (85 empty bands, k·p interpolation between the k-points) on 16 vCPUs (Intel Xeon).", "Together these used 11 vCPU-hours."]}}